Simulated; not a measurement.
{"formula": "NiO2", "space_group": "P6_3/mmc", "property": "refractive index and optical absorption", "method": {"name": "r²SCAN+U+rVV10 by independent particles, moved to HSE06's gap, without excitons, local fields, phonons or spin–orbit coupling", "program": "dft"}, "notes": ["Local fields would lower the index and the absorption most for light polarised perpendicular to its layers. In our tests on four layered semiconductors, that index less the one within the layers was 0.2 to 0.6 too high, so a large birefringence may be half the real one, and a small one many times too small or of the wrong sign.", "The onsets share the error of HSE06's gap. In our tests on eight compounds of Cr, Fe, Co or Ni without moments, HSE06's gap was always wider than the measured one, by 0.5 to 2.3 eV, about as much as it lay above plain r²SCAN's.", "Coordinates of k are in the reciprocal axes of the conventional cell.", "The remaining notes are on the crystal's structure and ground state.", "In a compound of low-spin Fe, Co or Ni without moments, the gap in r²SCAN+U+rVV10 can be too wide as well as too narrow."], "caution": "Some of these results are doubtful; see the notes after them.", "structure": {"cell": {"a": 2.764, "c": 9.644}, "sites": [["Ni", "2a", 0, 0, 0], ["O", "4f", "1/3", "2/3", 0.0982]], "relaxed_in": "r²SCAN+U+rVV10 (U = 2.4 eV on Ni)", "starting_structure": "a calculated one from the Alexandria database"}, "values": {"refractive_index_at_long_wavelengths": 2.81, "electronic_permittivity": 7.91, "refractive_index_at_589_nm": 3.16, "refractive_index_at_589_nm_by_polarisation": {"across c": 3.42, "along c": 2.55}, "birefringence_at_long_wavelengths": 0.681, "birefringence_at_589_nm": 0.871, "abbe_number": 6.0, "onset_of_direct_absorption_at_1_per_μm_eV": 2.87, "onset_above_band_gap_eV": 0.16, "onset_of_direct_absorption_at_10_per_μm_eV": 3.14, "direct_absorption_at_589_nm_per_μm": 0, "efficiency_of_an_ideal_solar_cell_0.5_μm_thick_by_direct_absorption_percent": 5.6}, "ground_state": {"method": "r²SCAN+U+rVV10", "program": "dft", "energy_above_hull_meV_per_atom": 174, "magnetic_order": "none"}, "notes_on_the_results": {"notes": ["The shift to HSE06's gap, of 1.02 eV, is probably set by d or f levels. It would then be false for the other transitions, and this spectrum far from the real one.", "Every transition is moved up by 1.02 eV, which makes the least direct gap 2.83 eV, as in HSE06. The band gap in HSE06 is 2.71 eV, and without phonons nothing is absorbed between the two.", "The transition across r²SCAN+U+rVV10's least direct gap, at a point near k = (0.25, 0, 0), is weak: its Kane energy 2|p|²/m is 0.08 eV, as a mean over polarisations (0.00 across c and 0.24 along c). The first transition at that point whose mean Kane energy is 1 eV or more lies 0.67 eV higher.", "Some polarisation reaches 1 per μm at 2.83 eV, and at 3.03 eV all of them do, a spread of 0.20 eV. By axis, it is first reached at 3.03 eV across c and 2.83 eV along c.", "Up to 10 eV, the mean ε₂, smoothed by 0.1 eV, has 5 peaks, of which the lowest in energy and the most prominent are 23 at 3.9 eV, 19 at 4.6 eV, 5.8 at 5.8 eV and 4.8 at 6.8 eV.", "Sunlight (AM1.5G) offers 3.9 mA/cm² above the band gap of 2.71 eV, of which a film 500 nm thick on a mirror, with no reflection at its front, absorbs 2.5 by direct transitions. With only the radiative loss of a perfect absorber with that gap, a film's efficiency would be 5.6%.", "If this gap lies between the filled and the empty d levels of Ni, HSE06 may overstate it, since in pyrite it sets such levels over 1 eV farther apart than GW does (Zhang and Jiang, 2021, Front. Chem. 9, 747972). The onsets would then be too high, and the index too low.", "The remaining notes are on the crystal's structure and ground state.", "Another structure of this formula, one from the Materials Project in space group R-3m, lies 18 meV per atom below the crystal."], "on_the_method": {"known_error": "In our test on pyrite, in which so large a shift was set by d levels, this method put the edge of absorption over 1 eV too high."}}, "run_times": {"this_property": ["HSE06 single point with band energies (6 atoms, 192 k-points, bands at 6 k-points): 11 s on 16 vCPUs (AMD EPYC).", "r²SCAN+U+rVV10 single point with independent-particle optics (6 atoms, 784 k-points, 56 bands, k·p interpolation between the k-points): 31 s on 4 vCPUs (AMD EPYC).", "r²SCAN+U+rVV10 single point with independent-particle optics (6 atoms, 784 k-points, 1 k-point for the optics, 19 empty bands): 13 s on 4 vCPUs (AMD EPYC).", "Together these used 5.9 vCPU-minutes."]}}